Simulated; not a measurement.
{"material": "amorphous SiO₂/largely crystalline HfO₂ with an oxide layer of 75% Al and 25% Ho", "family": "dipole layers between amorphous silica and largely crystalline hafnia", "design": {"dopant": "Al", "codopant": "Ho", "share": 25}, "added_cations_1e14_per_cm2": {"Al": 5.44, "Ho": 1.81}, "method": "Learned potentials made this structure. NEP89 quenched the two films, and PET-MAD relaxed them, and then, with every mass set to 25 u, melted the middle of the stack at 5000 K, held it at 3200 K for 4.5 ps, cooled it to 1400 K in 9 ps and then to 100 K, and relaxed it. r²SCAN in our DFT code at 500 eV (PAW, Γ point, dipole correction) then relaxed it for up to 12 steps, towards 0.12 eV/Å. Atoms tagged 0 stayed where the potentials put them, and those tagged 2 moved as one body. The undoped stacks' and crystalline oxides' values were calculated beforehand in our DFT code, with the same PAW files. A threshold shift is the vacuum step of a blank, which is the same stack with a layer of HfO₂, less this stack's. The learned potential is poor for open 4f shells, so it melted Y in place of Ho, and only the DFT relaxation tells the two apart. There Ho is trivalent, with its 4f electrons held in the core, so their levels are left out of the gap.", "check_against_measurements": "This method missed its check: for six elements, differences between mean shifts were 0.32 V off, where 0.25 was allowed and predicting no change gives 0.44. That supports a large change's direction, and not its size. The other quantities are unchecked. Measured with Al alone, in other stacks: +40 mV for each 10¹⁴/cm² (Suarez-Segovia et al., IEEE Electron Device Letters), and +0.12 V for 0.56 nm of its oxide (Zheng et al., IEEE Transactions on Electron Devices, 2022). No measured shift was compared for Ho.", "limits": "There is no silicon channel, gate metal or fixed charge, and the layer was put at the interface by hand. The potentials have no explicit long-range electrostatics. PET-MAD's energies favour large dipoles more than r²SCAN's do, so it probably exaggerates differences between layers. The slab's free faces can set its gap. The melt's height is fixed by an assumed volume for each oxide, which the added thickness mostly repeats.", "note": "This is one small glass. Its step scatters from glass to glass by 0.6 to 1.2 V, depending on the layer, so only the mean of many is a prediction. A state's shares are as our DFT code divides it among the atoms, and another division would give other shares.", "caution": "Some of these results are doubtful; see the notes after them.", "zero_of_the_shifts": "The blank only adds HfO₂ to HfO₂, which should shift nothing, yet its vacuum step lies 0.26 ± 0.05 V from that of the stack with no layer, for an unknown cause. So the zero of these shifts is unsure by about that much, and those from the blank were mostly more negative than the measured ones.", "threshold_shift_of_all_cells_V": {"mean": 0.084, "standard_error": 0.072, "cells": 127, "mean_from_the_stack_with_no_layer": 0.348}, "r2SCAN": {"vacuum_step_hafnia_less_silica_eV": -1.163, "slab_gap_eV": 4.319, "highest_filled_state_shares": {"Si": 0.0, "O": 0.95, "Hf": 0.04, "Al": 0.0, "Ho": 0.01}, "lowest_empty_state_shares": {"Si": 0.0, "O": 0.38, "Hf": 0.6, "Al": 0.02, "Ho": 0.0}, "threshold_shift_V": -0.702, "largest_force_left_eV_per_angstrom": 0.065, "dopants": {"Al": {"effective_coordination_number": 4.18, "oxygen_bond_angstrom": 1.805, "share_of_its_oxygens_on_Si": 0.32, "share_of_its_oxygens_on_Hf": 0.68}, "Ho": {"effective_coordination_number": 5.07, "oxygen_bond_angstrom": 2.257, "share_of_its_oxygens_on_Si": 0.25, "share_of_its_oxygens_on_Hf": 0.83}}, "Si_O_Si_bridges": 44, "oxygens_on_one_Si": 8, "O_O_bonds": 0}, "structure_from_the_learned_potentials": {"cell_angstrom": [10.5, 10.5, 29.0], "elements": "Si O O O O Si O Si O O O O O O O O Si O O O O Si Si O Si Si Si Si O O O O O O O O O Si O O O Si Si O O O Si O Si Si Si Si O O Si O O O O O O O Si Si O O Si Si O Si O O O O O O O Hf O O O O O O Hf Hf Hf Hf Hf Hf Hf O O Hf Hf Hf Hf Hf Hf Hf Hf Hf Hf O O O O O Hf O O O Hf O O Hf O O O O O O O O O O O O O Hf O O Hf O O O O O Hf O O O O O O Al O O O Al O O Al O O O Ho Al Al O Ho O O Al", "tags": "00000110011001011111111110001000100000011011111001110100100101001111111022111212111212111222212111111221221221112122111222122212221122221112211211111111111111111111", "positions_angstrom": [[9.438, 1.567, 7.548], [3.667, 6.087, 7.707], [10.252, 8.343, 5.927], [7.912, 2.169, 7.7], [0.241, 3.894, 8.829], [9.89, 9.48, 12.124], [4.562, 0.465, 14.243], [0.986, 3.529, 7.455], [6.335, 0.138, 7.462], [6.768, 5.304, 11.301], [4.949, 0.604, 11.572], [3.45, 8.221, 9.23], [4.907, 9.695, 5.57], [1.349, 2.339, 10.739], [9.073, 8.654, 8.426], [3.24, 8.715, 17.762], [1.377, 5.438, 12.408], [9.529, 2.237, 13.176], [0.864, 5.664, 10.872], [2.875, 1.659, 12.753], [0.344, 9.035, 13.328], [6.259, 6.797, 10.935], [5.94, 0.984, 15.021], [3.737, 6.071, 17.845], [10.211, 4.965, 9.942], [6.342, 1.71, 7.817], [2.511, 9.424, 8.64], [1.383, 8.343, 6.131], [8.581, 10.162, 12.847], [2.467, 2.821, 7.578], [5.47, 8.047, 7.511], [5.261, 2.635, 7.001], [7.952, 4.252, 13.31], [9.355, 0.16, 6.767], [1.267, 4.969, 6.781], [10.402, 2.577, 6.692], [9.43, 6.233, 9.167], [3.481, 10.419, 5.982], [10.253, 1.352, 8.942], [1.88, 10.405, 9.725], [5.189, 6.485, 9.763], [2.72, 5.62, 6.461], [6.508, 4.357, 12.573], [9.388, 4.06, 11.066], [6.024, 1.856, 9.431], [5.802, 7.484, 12.306], [2.63, 2.782, 11.609], [7.583, 8.795, 6.182], [6.082, 9.27, 6.647], [5.296, 2.036, 10.85], [3.841, 0.335, 12.748], [8.921, 7.698, 9.71], [2.229, 6.995, 5.697], [10.444, 0.255, 11.321], [9.071, 9.065, 6.838], [2.196, 9.582, 5.412], [3.899, 2.829, 10.608], [1.453, 8.596, 7.737], [3.56, 4.339, 5.794], [7.385, 7.653, 10.163], [3.37, 10.364, 7.622], [9.683, 8.283, 11.032], [4.518, 7.212, 8.519], [3.714, 2.834, 6.481], [7.259, 1.434, 14.23], [0.068, 4.793, 13.297], [8.771, 0.933, 13.862], [9.37, 3.79, 12.686], [5.452, 2.196, 15.977], [0.728, 0.966, 10.149], [6.084, 2.901, 11.996], [3.457, 1.497, 5.551], [0.314, 9.753, 21.562], [3.819, 1.979, 21.77], [2.088, 5.771, 19.846], [2.064, 0.554, 19.7], [9.15, 0.547, 19.556], [7.317, 0.506, 23.15], [5.444, 3.292, 19.916], [7.313, 9.752, 21.563], [3.089, 9.448, 12.69], [5.674, 5.767, 19.396], [0.487, 3.069, 17.929], [5.565, 6.913, 23.581], [7.52, 4.813, 19.44], [3.817, 0.505, 23.149], [0.389, 4.557, 19.391], [7.231, 10.016, 19.503], [0.09, 9.336, 16.056], [2.065, 8.344, 22.046], [9.066, 3.097, 22.066], [9.064, 4.471, 23.535], [2.067, 1.656, 23.586], [2.062, 7.146, 18.397], [5.566, 8.343, 22.046], [0.32, 9.903, 19.43], [2.136, 1.912, 18.258], [5.586, 2.058, 18.216], [0.382, 5.467, 15.658], [3.867, 4.659, 19.465], [3.875, 9.861, 19.433], [7.315, 5.763, 23.16], [3.815, 5.764, 23.16], [3.868, 0.701, 17.736], [9.065, 6.912, 23.581], [5.564, 9.718, 23.513], [9.011, 4.828, 15.896], [2.063, 4.471, 23.535], [5.567, 3.095, 22.067], [4.349, 7.691, 14.796], [7.136, 7.162, 15.019], [0.274, 8.293, 18.073], [0.315, 5.762, 23.159], [5.59, 8.684, 19.877], [3.814, 4.503, 21.581], [0.316, 0.506, 23.149], [8.618, 8.752, 16.995], [2.452, 4.216, 12.329], [7.247, 3.426, 18.025], [0.314, 4.504, 21.579], [5.565, 4.471, 23.534], [7.316, 4.505, 21.58], [2.079, 8.527, 19.957], [0.316, 1.982, 21.77], [9.068, 9.716, 23.514], [2.064, 6.912, 23.579], [1.914, 6.732, 13.154], [3.816, 7.227, 21.764], [0.315, 7.226, 21.762], [9.066, 8.342, 22.046], [8.837, 8.55, 19.807], [2.152, 3.24, 19.879], [2.068, 3.095, 22.066], [9.067, 1.655, 23.588], [7.315, 7.226, 21.763], [7.318, 1.981, 21.772], [2.108, 9.236, 15.313], [9.121, 3.401, 19.885], [4.095, 9.192, 16.002], [5.568, 1.656, 23.588], [2.067, 9.718, 23.514], [5.824, 5.344, 16.423], [0.608, 0.367, 17.552], [3.811, 9.752, 21.561], [3.77, 3.304, 17.836], [5.66, 6.891, 13.932], [6.186, 9.998, 15.656], [0.759, 5.723, 17.648], [5.657, 8.188, 17.167], [1.982, 8.451, 13.617], [7.598, 6.448, 17.778], [9.313, 5.918, 19.412], [9.063, 7.457, 18.385], [0.169, 7.403, 15.512], [5.489, 0.673, 19.738], [5.502, 5.051, 13.688], [4.16, 4.189, 15.689], [7.535, 5.704, 16.097], [7.086, 8.552, 16.176], [7.156, 0.754, 17.875], [9.019, 2.022, 17.962], [9.536, 0.396, 15.201], [2.122, 4.564, 15.406], [5.525, 6.533, 17.779]]}, "structure_after_r2SCAN": {"cell_angstrom": [10.5, 10.5, 29.0], "elements": "Si O O O O Si O Si O O O O O O O O Si O O O O Si Si O Si Si Si Si O O O O O O O O O Si O O O Si Si O O O Si O Si Si Si Si O O Si O O O O O O O Si Si O O Si Si O Si O O O O O O O Hf O O O O O O Hf Hf Hf Hf Hf Hf Hf O O Hf Hf Hf Hf Hf Hf Hf Hf Hf Hf O O O O O Hf O O O Hf O O Hf O O O O O O O O O O O O O Hf O O Hf O O O O O Hf O O O O O O Al O O O Al O O Al O O O Ho Al Al O Ho O O Al", "tags": "00000110011001011111111110001000100000011011111001110100100101001111111022111212111212111222212111111221221221112122111222122212221122221112211211111111111111111111", "positions_angstrom": [[9.438, 1.567, 7.548], [3.667, 6.087, 7.707], [10.252, 8.343, 5.927], [7.912, 2.169, 7.7], [0.241, 3.894, 8.829], [9.938, 9.388, 12.111], [4.6, 0.244, 14.042], [0.986, 3.529, 7.455], [6.335, 0.138, 7.462], [6.81, 5.218, 11.179], [4.933, 0.487, 11.418], [3.45, 8.221, 9.23], [4.907, 9.695, 5.57], [1.304, 2.312, 10.747], [9.073, 8.654, 8.426], [3.375, 8.314, 17.502], [1.441, 5.345, 12.276], [9.568, 2.158, 13.077], [0.89, 5.625, 10.781], [2.923, 1.577, 12.663], [0.372, 8.947, 13.356], [6.29, 6.722, 10.862], [5.996, 0.754, 14.77], [3.905, 5.695, 17.535], [10.194, 4.957, 9.906], [6.342, 1.71, 7.817], [2.511, 9.424, 8.64], [1.383, 8.343, 6.131], [8.63, 10.045, 12.824], [2.467, 2.821, 7.578], [5.47, 8.047, 7.511], [5.261, 2.635, 7.001], [7.957, 4.162, 13.203], [9.355, 0.16, 6.767], [1.267, 4.969, 6.781], [10.402, 2.577, 6.692], [9.43, 6.233, 9.167], [3.481, 10.419, 5.982], [10.253, 1.352, 8.942], [1.899, 10.419, 9.715], [5.206, 6.433, 9.71], [2.72, 5.62, 6.461], [6.524, 4.254, 12.433], [9.369, 4.024, 10.991], [6.064, 1.824, 9.405], [5.806, 7.39, 12.217], [2.65, 2.707, 11.528], [7.583, 8.795, 6.182], [6.082, 9.27, 6.647], [5.275, 1.947, 10.774], [3.827, 0.208, 12.586], [8.931, 7.686, 9.697], [2.229, 6.995, 5.697], [10.481, 0.165, 11.312], [9.071, 9.065, 6.838], [2.196, 9.582, 5.412], [3.881, 2.716, 10.485], [1.453, 8.596, 7.737], [3.56, 4.339, 5.794], [7.398, 7.635, 10.134], [3.37, 10.364, 7.622], [9.728, 8.202, 11.025], [4.518, 7.212, 8.519], [3.714, 2.834, 6.481], [7.275, 1.332, 14.006], [0.134, 4.67, 13.154], [8.814, 0.863, 13.781], [9.385, 3.705, 12.591], [5.511, 1.936, 15.751], [0.717, 0.936, 10.144], [6.072, 2.798, 11.908], [3.457, 1.497, 5.551], [0.46, 9.314, 21.229], [3.965, 1.54, 21.437], [2.244, 5.357, 19.53], [2.228, 0.144, 19.369], [9.283, 0.125, 19.2], [7.463, 0.068, 22.818], [5.592, 2.882, 19.59], [7.459, 9.314, 21.231], [3.024, 9.356, 12.475], [5.834, 5.358, 19.086], [0.636, 2.663, 17.594], [5.711, 6.475, 23.249], [7.683, 4.399, 19.108], [3.963, 0.066, 22.816], [0.526, 4.132, 19.068], [7.378, 9.59, 19.163], [0.17, 9.093, 15.764], [2.211, 7.905, 21.714], [9.212, 2.658, 21.733], [9.21, 4.032, 23.202], [2.213, 1.218, 23.253], [2.197, 6.742, 18.095], [5.712, 7.905, 21.713], [0.47, 9.5, 19.124], [2.276, 1.523, 17.943], [5.756, 1.679, 17.909], [0.515, 5.201, 15.386], [4.021, 4.274, 19.153], [4.027, 9.446, 19.135], [7.461, 5.324, 22.828], [3.961, 5.325, 22.827], [4.032, 0.278, 17.371], [9.211, 6.474, 23.248], [5.71, 9.279, 23.18], [9.144, 4.58, 15.633], [2.209, 4.032, 23.202], [5.713, 2.657, 21.734], [4.36, 7.503, 14.611], [7.229, 6.93, 14.763], [0.407, 7.916, 17.779], [0.461, 5.324, 22.826], [5.724, 8.239, 19.565], [3.96, 4.065, 21.248], [0.462, 0.068, 22.816], [8.753, 8.462, 16.702], [2.537, 4.161, 12.192], [7.419, 3.016, 17.691], [0.46, 4.066, 21.247], [5.711, 4.033, 23.202], [7.462, 4.066, 21.247], [2.211, 8.109, 19.649], [0.462, 1.543, 21.438], [9.214, 9.277, 23.181], [2.21, 6.474, 23.247], [1.968, 6.636, 13.009], [3.962, 6.788, 21.432], [0.461, 6.788, 21.43], [9.212, 7.904, 21.714], [8.983, 8.133, 19.502], [2.282, 2.818, 19.562], [2.214, 2.657, 21.733], [9.213, 1.217, 23.255], [7.461, 6.788, 21.43], [7.464, 1.542, 21.439], [2.213, 9.086, 15.154], [9.274, 2.978, 19.547], [4.195, 9.008, 15.833], [5.714, 1.217, 23.256], [2.213, 9.279, 23.182], [5.973, 5.091, 16.151], [0.738, -0.004, 17.263], [3.957, 9.313, 21.228], [3.886, 2.926, 17.548], [5.674, 6.708, 13.797], [6.308, 9.756, 15.337], [0.888, 5.345, 17.372], [5.82, 7.946, 16.927], [2.064, 8.315, 13.499], [7.732, 6.146, 17.499], [9.459, 5.507, 19.082], [9.226, 7.072, 18.075], [0.357, 7.133, 15.285], [5.633, 0.247, 19.404], [5.481, 4.907, 13.509], [4.268, 3.957, 15.523], [7.664, 5.446, 15.796], [7.205, 8.33, 15.897], [7.29, 0.361, 17.556], [9.179, 1.569, 17.576], [9.54, 0.376, 15.16], [2.262, 4.332, 15.126], [5.698, 6.257, 17.533]]}, "notes_on_the_results": {"known_limit": "Where our DFT code holds a lanthanide's 4f shell in the core, it uses pslibrary's PAW files with an added f projector. That projector was set by agreement with VASP, so a repeat in VASP isn't wholly independent. "}, "run_times": ["melt and quench of 2 cells with the learned potential PET-MAD, 64 runs (164 atoms): 3,241 to 6,886 s each on 4 vCPUs (AMD EPYC, Intel Xeon).", "r²SCAN relaxation in our DFT code, 128 runs (164 atoms): 120 to 968 s each on 16 vCPUs (AMD EPYC, Intel Xeon).", "HSE06 single point in our DFT code, 4 runs (164 atoms): 566 to 756 s each on 16 vCPUs (AMD EPYC, Intel Xeon)."]}